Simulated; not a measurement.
{"material": "amorphous Hf₆₁Ta₃₉ oxide", "family": "amorphous high-κ oxides", "design": {"base": "Hf", "second": "Ta", "second_percent": 39, "third": null, "third_percent": 0, "fourth": null, "fourth_percent": 0, "nitrogen": 0}, "nominal_atomic_percent": {"Hf": 19.09, "O": 68.7, "Ta": 12.21}, "method": "One cell of this glass, which learned potentials quenched from the melt and DFT then relaxed. One cell's values scatter about the glass's. Springs kept the hot anions from pairing. So fast a quench leaves more disorder than a real glass has, and the composition may really crystallise or unmix. VASP then calculated the cells in r²SCAN+rVV10 at one k-point, without spin. A cell counts as relaxed if no force is over 0.15 eV/Å. A learned potential proposes how the ions follow a strain or a field, and directions in which it slides are pinned. That can leave one cell's modulus a fifth too high. The moduli are Voigt's averages, an upper bound. Neighbours are counted within 1.32 times the cation's usual distance to its three nearest anions, and their means are over the cations. The mean bond length averages each kind of bond's median. The formation energy is from the elements' crystals and molecules, whose runs had their own cutoff and k-meshes, with no correction. The electrons' responses are plain r²SCAN's. The spectrum is of independent electrons on a finer mesh, with the empty bands raised by HSE06's shift. Tauc's line is fitted where α is 30,000 to 200,000 per cm, and no gap is given where it ends well below the cells' lowest transitions. The index is at 633 nm, from ε∞ in a finite field, with that spectrum's dispersion.", "check_against_measurements": {"summary": "Against measurements on dense films and bulk glasses of oxides and oxynitrides, this method's mean error, and its root-mean-square error in a change, were: density 1% low and 5% (45 cases); Young's modulus 18% low and 21% (29 cases); index 1% high and 3% (34 cases); dielectric constant κ 3% low and 37% (76 cases); Tauc gap 13% low and 23% (31 cases, and 1 with no value). Over amorphous materials of all sorts, they were 1% high and 2% for 50 bond lengths, and 1% high and 13% for 53 coordination numbers. No formation energy or thermal conductivity was compared.", "properties": {"density": {"bar": "met", "least_change_taken_as_resolved": "12%"}, "Young's modulus": {"bar": "missed, with an error in a change of 21% (23% among films), against a bar of 11% and 64% for predicting no change", "least_change_taken_as_resolved": "26%"}, "refractive index": {"bar": "missed, with an error in a change of 4.1% among films, against a bar of 3.5% and 19% for predicting no change", "least_change_taken_as_resolved": "7%"}, "dielectric constant κ": {"bar": "missed, with an error in a change of 37% (45% among films), against a bar of 15% and 90% for predicting no change", "least_change_taken_as_resolved": "57%"}, "Tauc gap": {"bar": "missed, with an error in a change of 23%, against a bar of 9% and 39% for predicting no change", "least_change_taken_as_resolved": "26%"}, "mean bond length": {"bar": "missed, with an error in a change of 2.7% among films, against a bar of 2% and 22% for predicting no change", "least_change_taken_as_resolved": "4%"}, "mean coordination number": {"bar": "missed, with an error in a change of 13% (15% among films), against a bar of 10% and 69% for predicting no change", "least_change_taken_as_resolved": "17%"}}}, "atoms_in_the_cell": {"Hf": 19, "O": 68, "Ta": 12}, "density_g_per_cm3": 8.625, "youngs_modulus_gpa": 116.48, "mean_coordination": 6.097, "mean_bond_length_angstrom": 2.053, "formation_energy_ev_per_atom": -3.42, "bulk_modulus_gpa": 96.322, "shear_modulus_gpa": 44.853, "failures": [], "structure_from_the_learned_potential": {"cubic_cell_side_angstrom": 10.929, "positions_angstrom": {"Hf": [[2.04, 8.383, 8.062], [9.434, 6.939, 8.176], [8.838, 4.789, 10.614], [0.103, 5.853, 5.572], [7.09, 2.029, 6.641], [1.186, 0.065, 6.1], [7.24, 1.77, 10.309], [6.195, 0.089, 1.725], [7.92, 7.657, 1.541], [5.548, 5.177, 2.958], [10.284, 10.333, 8.966], [7.085, 10.258, 8.46], [7.802, 6.844, 4.808], [3.743, 2.854, 0.69], [0.377, 4.146, 2.335], [2.94, 10.669, 2.554], [10.006, 1.4, 1.203], [3.995, 1.81, 4.449], [1.331, 5.233, 8.676]], "O": [[5.02, 8.76, 4.829], [2.417, 0.55, 4.432], [3.307, 1.842, 2.328], [8.828, 2.618, 7.479], [6.277, 8.421, 9.235], [9.56, 5.208, 4.216], [1.974, 5.274, 1.9], [6.685, 6.887, 2.997], [2.386, 9.272, 5.967], [4.423, 4.818, 1.219], [9.356, 6.892, 6.168], [9.761, 10.715, 2.51], [10.446, 10.211, 5.14], [9.908, 5.074, 1.345], [7.008, 3.908, 2.282], [9.708, 2.764, 2.843], [5.633, 9.603, 7.093], [5.429, 1.116, 5.682], [1.431, 3.155, 8.3], [7.797, 2.396, 4.756], [8.866, 8.839, 8.499], [6.563, 6.911, 6.492], [2.366, 6.761, 9.473], [6.149, 10.684, 10.311], [0.133, 0.987, 8.026], [5.113, 6.175, 8.767], [10.425, 5.654, 9.565], [7.346, 10.73, 3.587], [1.234, 10.256, 1.798], [6.366, 1.395, 8.441], [7.612, 6.201, 0.357], [3.119, 1.703, 10.064], [9.676, 8.295, 0.751], [2.488, 4.48, 10.366], [10.667, 10.861, 10.855], [6.398, 3.937, 6.873], [5.518, 1.934, 0.705], [4.1, 6.141, 4.417], [4.37, 7.407, 0.469], [6.579, 9.069, 1.237], [4.215, 10.272, 1.004], [4.53, 3.509, 8.638], [7.612, 0.044, 6.499], [2.794, 0.733, 7.328], [7.62, 8.881, 5.151], [0.561, 9.611, 7.464], [3.282, 2.963, 6.022], [0.736, 8.867, 9.714], [2.977, 8.77, 3.196], [1.255, 4.329, 4.374], [3.624, 7.466, 6.919], [10.702, 4.591, 7.096], [7.987, 5.632, 8.633], [8.561, 0.419, 9.305], [1.638, 7.57, 0.928], [1.602, 6.881, 4.808], [0.581, 6.939, 7.55], [9.086, 7.991, 3.353], [2.351, 5.208, 6.805], [7.9, 0.941, 1.146], [0.758, 2.578, 1.243], [3.687, 9.091, 9.199], [0.246, 1.954, 5.625], [9.122, 2.731, 10.76], [4.957, 0.142, 3.453], [4.346, 3.741, 3.904], [6.961, 5.0, 4.563], [6.926, 3.781, 10.044]], "Ta": [[3.116, 2.267, 8.305], [10.641, 2.641, 7.208], [0.453, 8.977, 0.651], [5.357, 7.713, 7.591], [9.102, 9.826, 3.962], [2.885, 6.096, 0.448], [6.149, 4.647, 8.535], [8.273, 3.754, 3.656], [2.951, 4.677, 5.142], [4.922, 9.038, 10.607], [3.2, 7.988, 4.822], [6.155, 10.216, 5.154]]}}, "structure_relaxed_by_dft": {"cubic_cell_side_angstrom": 10.859, "positions_angstrom": {"Hf": [[1.984, 8.332, 8.009], [9.344, 6.784, 8.101], [8.746, 4.696, 10.686], [0.233, 5.72, 5.613], [7.001, 2.078, 6.546], [1.194, 0.112, 6.02], [7.284, 1.724, 10.195], [6.203, 0.132, 1.663], [7.88, 7.585, 1.531], [5.576, 5.143, 2.895], [10.164, 10.165, 8.739], [6.99, 10.199, 8.338], [7.65, 6.874, 4.849], [3.782, 2.898, 0.557], [0.374, 4.09, 2.516], [2.863, 10.764, 2.439], [10.101, 1.336, 1.171], [4.014, 1.846, 4.4], [1.26, 5.156, 8.753]], "O": [[5.01, 8.737, 4.663], [2.401, 0.658, 4.37], [3.361, 1.98, 2.294], [8.727, 2.633, 7.39], [6.257, 8.358, 9.192], [9.909, 4.734, 4.242], [1.65, 5.468, 1.864], [6.587, 6.898, 3.016], [2.489, 9.321, 5.945], [4.269, 4.84, 1.315], [9.294, 6.664, 6.067], [9.722, 10.101, 2.168], [10.453, 10.288, 4.892], [9.536, 4.817, 1.676], [6.964, 3.847, 2.206], [9.699, 2.427, 2.882], [5.578, 9.51, 6.968], [5.363, 1.075, 5.667], [1.43, 3.084, 8.305], [7.669, 2.377, 4.646], [8.758, 8.695, 8.32], [6.425, 6.883, 6.487], [2.277, 6.749, 9.491], [6.135, 10.629, 10.224], [0.116, 0.91, 7.845], [4.992, 6.112, 8.779], [10.295, 5.582, 9.654], [7.382, 10.641, 3.487], [1.14, 10.663, 1.603], [6.27, 1.403, 8.352], [7.445, 6.11, 0.412], [2.984, 1.598, 10.055], [9.614, 8.031, 0.57], [2.418, 4.482, 10.394], [10.438, 10.781, 10.613], [6.129, 3.925, 6.876], [5.538, 1.915, 0.659], [4.089, 6.172, 4.374], [4.315, 7.388, 0.551], [6.535, 8.998, 1.185], [4.188, 10.24, 0.974], [4.502, 3.443, 8.99], [7.552, 0.099, 6.423], [2.763, 0.681, 7.335], [7.645, 8.89, 5.149], [0.496, 9.457, 7.232], [3.45, 2.953, 6.146], [0.746, 8.92, 9.628], [2.787, 8.908, 3.182], [1.606, 4.289, 4.326], [3.528, 7.364, 6.84], [10.572, 4.585, 7.247], [7.866, 5.554, 8.596], [8.5, 0.411, 9.088], [1.65, 7.835, 0.949], [1.534, 6.952, 4.812], [0.539, 6.874, 7.596], [9.03, 7.783, 3.379], [2.202, 5.162, 6.817], [7.948, 0.896, 1.101], [0.787, 2.663, 1.244], [3.75, 8.924, 9.058], [0.326, 2.099, 5.573], [9.188, 2.66, 10.649], [4.977, 0.24, 3.389], [4.533, 3.763, 4.025], [7.158, 4.967, 4.477], [6.948, 3.725, 10.045]], "Ta": [[3.127, 2.199, 8.31], [10.565, 2.634, 7.187], [0.297, 9.098, 0.669], [5.214, 7.685, 7.621], [9.072, 9.673, 3.859], [2.751, 6.185, 0.509], [6.079, 4.617, 8.575], [8.333, 3.66, 3.514], [3.15, 4.678, 5.268], [4.925, 8.972, 10.577], [3.154, 8.021, 4.742], [6.126, 10.194, 5.055]]}}, "run_times": ["melt and quench on the learned potential PET-MAD-S 1.6, 3 runs (99 atoms): 5,055 to 5,628 s each on 4 vCPUs (Intel Xeon).", "r²SCAN+rVV10 relaxation in VASP, 6 runs (99 atoms): 286 to 4,307 s each on 16 vCPUs (AMD EPYC, Intel Xeon).", "r²SCAN response to a field in VASP, 4 runs (99 atoms): 1,259 to 1,703 s each on 16 vCPUs (AMD EPYC, Intel Xeon).", "r²SCAN+rVV10 force constants in VASP, 4 runs (99 atoms): 505 to 737 s each on 16 vCPUs (AMD EPYC, Intel Xeon).", "r²SCAN+rVV10 elastic constants in VASP, 6 runs (99 atoms): 683 to 1,536 s each on 16 vCPUs (AMD EPYC, Intel Xeon).", "HSE06 levels in VASP, 4 runs (99 atoms): 169 to 373 s each on 16 vCPUs (AMD EPYC, Intel Xeon).", "r²SCAN optical spectrum in VASP, 4 runs (99 atoms): 497 to 955 s each on 16 vCPUs (AMD EPYC).", "melt and quench on the learned potential PET-MAD-S 1.6 (with VASP's single points, to correct its pressure), 3 runs (99 atoms): 6,844 to 7,559 s each on 4 vCPUs (AMD EPYC)."]}